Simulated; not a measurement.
{"material": "amorphous Si₉₁O₉ at 2.122 g/cm³", "nominal_atomic_percent": {"O": 9.0, "Si": 91.0}, "how_its_cells_were_made": "Learned potentials (NEPs) cooled 6 melts of about 100 atoms (starting temperature 2300 to 2700 K) at 4.1 to 19 K/ps, at the stated density. Of several coolings of each, the amorphous one of lowest energy was annealed by the learned potential PET-MAD. The amorphous ones were 4 from NEP89 and 2 from the NEP fitted to PBEsol. VASP, in r²SCAN+rVV10 without spin, then relaxed each glass's atoms at 0 K. Springs hindered gas molecules from forming while it was hot. The density is an input. So fast a quench leaves far more dangling bonds than a real film has, and the composition may really crystallise or unmix.", "cell": "Number 4 of 6. One cell's values scatter about the glass's.", "atoms_in_the_cell": {"O": 9, "Si": 91}, "structure": {"method": "A learned potential's quench, last relaxed in r²SCAN+rVV10 by our DFT code.", "cubic_cell_side_angstrom": 12.831, "positions_angstrom": {"O": [[10.09, 4.19, 2.18], [7.74, 5.8, 6.14], [8.77, 8.11, 5.48], [1.21, 0.98, 3.77], [11.92, 4.17, 7.03], [10.32, 6.14, 6.36], [9.29, 6.03, 3.93], [11.31, 4.49, 4.52], [12.77, 6.39, 5.59]], "Si": [[7.24, 12.43, 8.15], [0.41, 7.98, 5.85], [9.29, 4.56, 0.76], [2.46, 10.85, 2.89], [12.28, 6.66, 2.35], [2.8, 1.75, 10.99], [10.05, 0.44, 5.53], [2.33, 8.63, 4.51], [4.07, 8.2, 11.1], [5.26, 2.7, 8.31], [8.55, 10.8, 3.84], [11.59, 9.8, 6.11], [9.01, 6.53, 5.46], [12.41, 2.65, 11.77], [5.15, 6.84, 7.89], [0.93, 6.97, 11.57], [4.29, 5.79, 9.96], [10.39, 0.02, 1.36], [1.55, 9.77, 9.05], [8.75, 6.85, 9.36], [10.61, 9.46, 10.86], [7.94, 2.67, 0.29], [8.59, 6.85, 0.69], [10.62, 10.91, 2.7], [10.49, 8.17, 0.04], [5.02, 1.05, 2.33], [11.39, 11.62, 10.95], [3.68, 9.93, 5.98], [4.7, 10.9, 4.08], [6.28, 4.73, 10.83], [10.83, 5.59, 9.75], [0.1, 11.02, 7.65], [1.78, 3.4, 12.27], [6.93, 9.75, 11.05], [5.65, 0.25, 4.59], [8.66, 9.18, 9.54], [5.06, 1.84, 10.58], [1.63, 5.69, 2.65], [8.37, 0.96, 2.0], [11.61, 12.65, 8.85], [6.67, 12.26, 1.44], [11.99, 6.36, 0.05], [2.72, 5.47, 11.77], [2.53, 12.47, 11.86], [12.4, 1.01, 0.72], [7.29, 5.85, 7.74], [11.24, 3.69, 8.48], [5.35, 0.69, 7.01], [3.19, 0.17, 7.99], [2.22, 3.54, 1.75], [6.85, 0.38, 10.37], [1.68, 7.6, 7.8], [12.71, 8.73, 10.2], [11.63, 5.28, 5.9], [4.64, 3.52, 1.71], [5.75, 3.15, 12.46], [7.38, 11.76, 12.08], [8.07, 0.27, 4.24], [6.03, 8.0, 12.3], [9.21, 2.56, 8.86], [4.9, 6.06, 2.46], [7.61, 10.15, 7.62], [7.21, 3.82, 8.81], [9.49, 0.44, 7.78], [9.6, 12.57, 12.02], [6.57, 7.78, 1.74], [7.59, 6.51, 11.4], [11.66, 11.67, 4.65], [2.34, 8.51, 12.69], [9.14, 9.68, 5.85], [3.08, 6.6, 1.03], [1.41, 1.4, 2.18], [0.36, 11.9, 12.47], [10.6, 5.28, 3.27], [5.36, 9.18, 7.57], [0.1, 6.66, 9.32], [3.28, 6.0, 6.73], [8.73, 1.7, 11.06], [3.23, 6.41, 4.28], [6.55, 10.11, 2.76], [11.82, 9.02, 1.81], [1.12, 12.24, 4.33], [4.95, 9.91, 9.76], [3.36, 4.14, 8.29], [2.05, 11.7, 6.43], [1.01, 10.08, 1.07], [10.96, 4.54, 11.9], [12.57, 1.99, 9.44], [3.12, 12.77, 1.41], [2.04, 2.15, 8.81], [3.18, 11.4, 9.81]]}}, "density": {"method": "It's an input.", "g_per_cm3": 2.12}, "pressure": {"method": "The static pressure at that density, in r²SCAN+rVV10 by our DFT code.", "known_error": "It was within 1.5 GPa of VASP's in 19 films. It depends on the quench, and isn't a prediction of a deposited film's stress.", "gpa": -2.0}, "thermal_conductivity": {"method": "Calculated by the harmonic theory of Allen and Feldman, in r²SCAN+rVV10 without spin, by our plane-wave PAW DFT code. That relaxed the cell's atoms again at its volume, to 0.003 eV/Å, and found its force constants by perturbation theory, at 500 eV and the k-point (¼, ¼, ¼). They were interpolated to 4×4×4 wavevectors. The long-ranged forces of the Born charges are left out in this cell, where the filled and empty levels at that k-point, which may be a defect's, lie within 0.5 eV, and the levels there are smeared by 0.05 eV. A mode's diffusivity sums its couplings to the others by the heat flux, and we gave that sum's delta function a Gaussian's standard deviation of 1.1 meV, which is four spacings of the lower half of the modes. The modes have Bose–Einstein statistics, and the structure is frozen at every temperature. Anharmonicity, the long free paths of sound waves, any electrons' heat and a film's interfaces are left out.", "known_error": "It failed its check, and can read far too low. For 17 films of silicon nitride, silicon and carbon at room temperature, it gave a median 0.7 of the measured value, and 0.4 to 1.0 for eight in ten. It told them apart no better than one constant does. Hydrogenated silicon came out at a third of the measured value, and a bulk diamond-like carbon at under a tenth. Three carbon films read 0.8 to 1.5 at room temperature, and 0.4 to 0.9 at 100 K.", "cautions": ["Some of these results are doubtful; see the notes after them."], "at_300_k_w_per_m_k": 0.655, "along_x_y_and_z_at_300_k_w_per_m_k": [0.689, 0.617, 0.66], "by_temperature_w_per_m_k": {"100 K": 0.399, "150 K": 0.523, "200 K": 0.591, "250 K": 0.631, "300 K": 0.655, "400 K": 0.682, "500 K": 0.695, "600 K": 0.703}, "notes_on_the_results": {"cautions": ["In this cell, halving or doubling the Gaussian changes the value at 100 K by 12%."]}}, "run_times": ["r²SCAN+rVV10 relaxation, perturbation theory and Allen–Feldman sums in our DFT code (100 atoms): 1,587 s on 16 vCPUs (AMD EPYC)."]}